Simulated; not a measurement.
{"formula": "Mg2SiSe4", "space_group": "Pnma", "property": "point defect", "of": {"defect": "N on Se's site", "site": ["Se", "4c", 0.0677, 0.25, 0.7431]}, "method": {"name": "r²SCAN supercell at one k-point, searched from several starting structures in PBEsol, corrected for its size, and set against HSE06's band edges", "program": "VASP 6.6.1, with our DFT code for the band edges and the permittivity, and pydefect 0.10.1 for the correction", "known_error": "Twenty-four acceptors' levels were 0.26 eV from measured ones on average, and mostly too deep, and localised holes were up to 0.8 eV too deep; formation energies were 0.5 eV off for Schottky and Frenkel pairs, nearly all in halides, and a like calculation of neutral oxygen vacancies was 0.8 eV off."}, "notes": ["N₂ is taken as no richer than at 1000 K and 1 bar, and all else is at 0 K.", "The remaining notes are on the crystal's structure and ground state.", "The gap in r²SCAN is typically 20 to 30% too narrow, by our tests."], "caution": "Some of these results are doubtful; see the notes after them.", "values": {"host_band_gap_eV": 3.07, "stable_charges": [0, -1], "further_charges_may_be_stable": true, "transition_levels": [{"charges": "0/-1", "above_valence_band_eV": 0.6, "below_conduction_band_eV": 2.47, "kind": "hole localised at the defect"}], "formation_energy_with_fermi_level_at_valence_band_top_eV": {"+1": 3.13, "0": 2.78, "-1": 3.38}, "formation_energy_with_fermi_level_in_mid_gap_eV": 1.85, "growth_for_these_energies": {"favours_the_defect": "most", "chemical_potentials_from_elements_at_0_K_eV": {"N": -1.03, "Se": -0.04}, "in_equilibrium_with": ["N₂ gas at 1000 K and 1 bar", "solid MgSe from the Materials Project", "solid Si₃N₄ from the Materials Project"]}, "unpaired_electrons": {"0": 1, "-1": 0}, "capture_of_a_carrier": {"charge_before": 0, "captures": "electron", "zero_phonon_line_eV": 2.47, "relaxation_energy_eV": 0.58, "mean_phonon_energy_meV": 31, "huang_rhys_factor": 18.9, "classical_barrier_to_nonradiative_capture_eV": 1.54, "emission_peak_if_radiative_eV": 1.89, "emission_width_at_300_K_eV": 0.43}}, "structure": {"cell": {"a": 13.405, "b": 7.831, "c": 6.254}, "sites": [["Mg", "4a", 0, 0, 0], ["Mg", "4c", 0.2318, 0.25, 0.4939], ["Si", "4c", 0.4111, 0.25, 0.9045], ["Se", "4c", 0.0677, 0.25, 0.7431], ["Se", "4c", 0.4076, 0.25, 0.2646], ["Se", "8d", 0.1673, 0.5212, 0.2491]], "relaxed_in": "r²SCAN", "starting_structure": "a calculated one from the Materials Project"}, "ground_state": {"method": "r²SCAN", "program": "our DFT code", "energy_above_hull_meV_per_atom": 0, "magnetic_order": "none"}, "notes_on_the_results": {"notes": ["Charges from +3 to −1 were calculated, in a supercell of 56 atoms whose images lie 10.0 Å apart. There, at one mean-value k-point, away from Γ, VASP relaxed 16 defect structures with PBEsol, and then, with r²SCAN, the best at each charge that the defect held. A relaxation stops, often at its first step in the second functional, once it is predicted to gain under 4 meV more in the first or 8 meV in the second, and that gain is counted. One that runs out of steps may have up to 50 meV left. The size correction (after Kumagai and Oba) uses a static permittivity of 9.4 to 10.7 by axis. Of three sites it is on the one that is lowest at a charge of −1, by 0.14 and 0.26 eV in PBEsol. Its other charges were started only there, and on another site its levels may differ.", "Aligned by the mean electrostatic potential, HSE06's valence-band top lies 0.35 eV below r²SCAN's, and its conduction-band bottom 0.11 eV above r²SCAN's, whose gap is 2.61 eV with the supercell's settings. Unless it is said below, a deep level stays put while those edges move, so its depth changes by that edge's shift.", "At the level (0/−1) the hole is localised on a single Se (one with 3 Mg and 1 Si neighbours). Its energy is taken from the orbital that it empties, in the distorted cell with that orbital filled, since r²SCAN would spread it out, and moves with the valence-band top from r²SCAN to HSE06. It isn't known whether the defect can turn positive, since no starting structure put a second hole into the first one's distortion.", "At a charge of −1, it has 1 Si at 1.71 Å and 3 Mg at 2.07 to 2.16 Å, where Se had 1 Si at 2.29 Å and 3 Mg at 2.69 Å, and lies 0.4 Å off the site, and one Mg atom has moved 1.0 Å towards the defect's site. At a charge of 0 the defect has the localised hole. 54% of its orbital is on one Se, with 21% on another Se nearby. The first Se's bond to Si, of 2.25 Å, lengthens by 0.05 Å, and its 3 bonds to Mg, of 2.77 to 2.80 Å, lengthen by between 0.08 and 0.38 Å. The Se moves 0.24 Å relative to those neighbours.", "At a charge of +1 it or the atoms near it can rearrange, but the best such structure that was found misses being stable by 0.35 eV where it comes nearest: it has 1 Si at 1.68 Å, 1 Mg at 2.01 Å and 1 Se at 2.02 Å, where Se had 1 Si at 2.29 Å and 3 Mg at 2.69 Å (of which 2 Mg are now 3.67 to 4.45 Å away), and lies 1.9 Å off the site.", "At a charge of 0 the defect can capture an electron from the conduction-band bottom, which frees 2.47 eV. The atoms then move, by 3.9 amu^½ Å in mass-weighted distance, and give 0.58 eV to phonons, so the emission peaks at 1.89 eV. Of that relaxation, 0.14 eV is the correction for the cell's size, mostly for the ions' polarisation beyond it. The motion and its forces are only those within the cell. By the forces that set off that motion, the phonons' mean energy is 31 meV, and so the Huang–Rhys factor is 19. That makes the band 0.31 eV wide at half its height in the cold, and 0.43 eV at 300 K. The two states' parabolas cross 1.5 eV up, which is the classical barrier to capture without light. Any error in HSE06's gap passes into these energies. Stiff modes rule the phonons' mean energy, so the Huang–Rhys factor is a lower bound. In our tests in GaN, this method's emission peaks were 0.15 to 0.9 eV too low.", "Only the nearest neighbours are listed, so longer bonds may be left out. HSE06 often makes so wide a gap too narrow, by a few tenths of an eV or, in the widest, by over 2 eV, so levels may lie further from one edge or both than is given, and one just inside the true gap may be missed. The edges' error also passes into the formation energies of charged states, and of those with a shallow or localised carrier."]}, "run_times": {"this_property": ["Our DFT code, r²SCAN single point (28 atoms, 18 k-points): 23 s on 4 vCPUs (AMD EPYC).", "Our DFT code, HSE06 single point (28 atoms, 18 k-points): 1.9 min on 32 vCPUs (AMD EPYC).", "Our DFT code, r²SCAN single point with band energies (28 atoms, 32 k-points, bands at 4 k-points): 14 s on 16 vCPUs (AMD EPYC).", "Our DFT code, r²SCAN DFPT Γ-point phonons, permittivity and Born charges with their ground state (28 atoms, 24 k-points, further k-points of its own for the field's response): 3.7 min on 16 vCPUs (AMD EPYC).", "pydefect, finite-size charge corrections, 26 runs: 2 to 4 s each on 4 vCPUs, summing to 74 s.", "Its runs, timed or not, include those on the perfect crystal, and any on an element, but not those behind its hull of competing phases."]}}